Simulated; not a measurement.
{"material": "amorphous SiO₂/largely crystalline HfO₂ with an oxide layer of U, at 3.6×10¹⁴ cations/cm²", "family": "thinner and thicker dipole layers between amorphous silica and largely crystalline hafnia", "design": {"dopant": "U", "codopant": null, "share": 50, "cations": 4}, "added_cations_1e14_per_cm2": {"U": 3.63}, "method": "Learned potentials made this structure. NEP89 quenched the two films, and PET-MAD relaxed them, and then, with every mass set to 25 u, melted the middle of the stack at 5000 K, held it at 3200 K for 4.5 ps, cooled it to 1400 K in 9 ps and then to 100 K, and relaxed it. r²SCAN at 500 eV (PAW, Γ point, dipole correction) then relaxed it for up to 12 steps, towards 0.12 eV/Å. Atoms tagged 0 stayed where the potentials put them, and those tagged 2 moved as one body. The undoped stacks' and crystalline oxides' values were calculated beforehand in the DFT code, with the same PAW files. A threshold shift is the vacuum step of a blank, which is the same stack with a layer of HfO₂, less this stack's. The blank's layer has as many cations as this one. What HSE06 adds to the blank is taken from a blank with eight. No cell was tested for whether bonds still join the silica to the hafnia.", "check_against_measurements": "At this dose the method failed its check. With La, Al and Y, mean shifts from the blank were 0.165 V off, where predicting no shift gives 0.166, though the three came out in the measured order. From the stack with no layer, which wasn't the check's zero, they were 0.05 V off. The measured values were interpolated or scaled from other doses, and the other elements and quantities are unchecked at this one. No measured shift was compared for U.", "limits": "There is no silicon channel, gate metal or fixed charge, and the layer was put at the interface by hand. The potentials have no explicit long-range electrostatics. PET-MAD's energies favour large dipoles more than r²SCAN's do, so it probably exaggerates differences between layers. The slab's free faces can set its gap. The melt's height is fixed by an assumed volume for each oxide, which the added thickness mostly repeats.", "note": "This is one small glass. Its step scatters from glass to glass by 0.6 to 1.2 V, depending on the layer, so only the mean of many is a prediction. A state's shares are as the DFT code divides it among the atoms, and another division would give other shares.", "zero_of_the_shifts": "The blank only adds HfO₂ to HfO₂, which should shift nothing, yet its vacuum step lies 0.21 ± 0.05 V from that of the stack with no layer, for an unknown cause. So the zero of these shifts is unsure by about that much, and those from the blank were mostly more negative than the measured ones.", "threshold_shift_of_all_cells_V": {"mean": -0.295, "standard_error": 0.068, "cells": 122, "mean_from_the_stack_with_no_layer": -0.094}, "r2SCAN": {"vacuum_step_hafnia_less_silica_eV": -0.857, "slab_gap_eV": 1.352, "highest_filled_state_shares": {"O": 0.95, "Si": 0.0, "Hf": 0.05, "U": 0.0}, "lowest_empty_state_shares": {"O": 0.09, "Si": 0.0, "Hf": 0.0, "U": 0.91}, "threshold_shift_V": -0.675, "largest_force_left_eV_per_angstrom": 1.521, "dopants": {"U": {"effective_coordination_number": 4.29, "oxygen_bond_angstrom": 2.003, "share_of_its_oxygens_on_Si": 0.35, "share_of_its_oxygens_on_Hf": 0.47}}, "Si_O_Si_bridges": 38, "oxygens_on_one_Si": 20, "O_O_bonds": 0}, "structure_from_the_learned_potentials": {"cell_angstrom": [10.5, 10.5, 29.0], "elements": "O O O O O O Si O Si Si Si O O O O O Si Si Si O O O O O O Si Si Si O O O Si O O O O Si O O O O Si O O O O Si Si O O Si Si O O Si O O O O O Si Si Si Si O O O Si O O O Si O O Hf O O Hf Hf Hf O O O Hf O O O O Hf O O O Hf O O Hf O O O O Hf O Hf O O Hf O O O O O O Hf Hf Hf O Hf Hf O O O Hf Hf O Hf O O O Hf O Hf O O O O O O O O Hf Hf O O Hf U U O U O O O O O O O O O U O O", "tags": "0100011001001011101011011001110111101000011011110111000011000001101010102222111211211221221221212221112212222111221111111222111212112121212222111111111111111111", "positions_angstrom": [[2.609, 7.785, 8.429], [0.915, 4.026, 13.209], [5.663, 5.964, 8.646], [4.306, 8.141, 6.481], [8.296, 1.01, 6.318], [2.607, 0.017, 14.804], [6.008, 10.248, 12.131], [8.242, 5.737, 7.641], [5.286, 4.387, 8.58], [7.406, 7.453, 11.49], [10.488, 8.053, 6.595], [6.395, 3.799, 7.57], [1.59, 0.782, 12.36], [2.153, 3.563, 5.861], [5.186, 3.751, 10.057], [9.956, 0.098, 10.985], [3.509, 0.683, 18.804], [8.825, 5.439, 6.155], [1.28, 8.289, 9.2], [3.838, 4.085, 7.918], [4.013, 1.508, 9.468], [9.312, 1.821, 16.016], [0.274, 1.742, 6.151], [6.667, 1.528, 16.322], [4.584, 10.376, 12.835], [6.728, 1.001, 6.648], [0.624, 3.317, 6.395], [4.883, 8.098, 17.627], [7.58, 6.981, 9.956], [0.869, 1.96, 9.888], [6.477, 1.127, 8.276], [5.319, 0.552, 9.254], [2.54, 4.616, 15.296], [6.049, 0.438, 10.677], [4.202, 7.086, 13.49], [6.797, 8.0, 7.665], [1.025, 3.513, 9.533], [1.538, 8.068, 6.077], [9.853, 0.628, 8.345], [2.889, 5.972, 6.406], [6.051, 10.086, 6.224], [0.129, 0.069, 12.477], [2.549, 3.773, 10.002], [4.785, 4.361, 5.501], [2.394, 1.844, 19.062], [0.935, 7.662, 10.639], [2.5, 3.726, 16.616], [0.266, 0.511, 9.646], [9.567, 6.902, 5.857], [8.907, 7.942, 11.79], [10.485, 7.749, 11.948], [10.39, 4.616, 12.137], [9.976, 4.324, 5.825], [4.895, 9.647, 8.545], [7.15, 6.618, 8.458], [6.222, 2.207, 5.664], [0.408, 9.014, 12.856], [1.406, 9.897, 9.352], [7.487, 4.775, 5.392], [0.604, 3.731, 7.949], [3.409, 4.463, 6.384], [5.507, 8.925, 7.227], [6.265, 3.812, 5.95], [3.842, 2.866, 10.378], [3.793, 2.544, 11.956], [0.049, 7.833, 8.247], [0.113, 4.423, 10.532], [2.859, 7.511, 6.845], [0.167, 6.26, 12.614], [9.984, 9.557, 6.246], [9.734, 0.852, 13.55], [9.77, 0.587, 6.738], [8.999, 3.549, 21.594], [2.006, 8.8, 21.601], [7.249, 10.214, 22.079], [3.749, 1.154, 23.608], [10.315, 5.891, 16.051], [2.176, 8.824, 15.922], [2.072, 8.621, 19.347], [5.501, 2.301, 23.182], [10.331, 2.314, 18.781], [7.455, 9.928, 19.932], [3.755, 8.845, 23.559], [0.135, 6.202, 18.092], [3.802, 7.709, 18.769], [2.002, 6.078, 21.791], [7.252, 6.405, 23.604], [4.941, 1.496, 18.766], [7.251, 4.964, 22.078], [2.002, 3.55, 21.597], [7.791, 4.18, 15.701], [5.504, 3.547, 21.595], [3.75, 10.213, 22.083], [6.767, 2.877, 13.931], [9.001, 8.798, 21.598], [7.689, 5.899, 16.891], [0.253, 6.404, 23.606], [5.5, 0.826, 21.794], [7.252, 1.155, 23.604], [7.324, 2.282, 19.178], [1.056, 5.676, 14.585], [7.681, 6.591, 14.965], [9.0, 2.302, 23.179], [3.752, 3.596, 23.553], [6.245, 4.435, 17.626], [2.003, 7.549, 23.184], [2.002, 0.828, 21.793], [0.251, 1.156, 23.606], [3.753, 6.403, 23.604], [3.508, 10.124, 20.016], [7.157, 0.405, 13.092], [3.788, 4.459, 19.901], [0.251, 10.215, 22.082], [3.752, 4.964, 22.078], [8.811, 3.614, 19.517], [5.546, 9.55, 17.884], [5.699, 3.465, 15.856], [7.419, 4.856, 13.808], [8.838, 10.381, 17.891], [4.0, 3.445, 17.15], [8.849, 7.375, 18.042], [5.502, 7.55, 23.18], [2.001, 2.301, 23.182], [0.25, 8.846, 23.557], [5.578, 3.568, 19.282], [2.624, 10.222, 17.76], [0.363, 7.471, 19.724], [9.001, 0.825, 21.791], [1.993, 3.683, 19.547], [5.5, 8.798, 21.595], [6.851, 0.47, 18.277], [7.161, 4.713, 20.017], [5.502, 6.076, 21.789], [0.246, 4.712, 19.949], [7.249, 8.847, 23.554], [0.446, 10.101, 16.21], [7.251, 3.598, 23.556], [6.83, 6.324, 12.477], [0.248, 3.597, 23.553], [0.251, 4.965, 22.079], [9.002, 7.55, 23.183], [9.002, 6.077, 21.792], [0.375, 10.036, 19.619], [9.168, 8.888, 19.381], [8.031, 1.38, 14.659], [5.635, 7.508, 14.453], [1.734, 7.493, 14.62], [3.14, 1.39, 13.548], [6.587, 8.971, 14.945], [9.059, 4.827, 18.023], [5.515, 5.134, 14.727], [4.336, 2.234, 14.769], [6.041, 7.049, 17.184], [1.397, 7.81, 17.506], [4.073, 8.208, 16.172], [6.391, 8.677, 11.866], [1.603, 2.362, 16.45], [0.287, 0.958, 17.48], [8.876, 4.315, 12.545], [1.724, 4.66, 17.784]]}, "structure_after_r2SCAN": {"cell_angstrom": [10.5, 10.5, 29.0], "elements": "O O O O O O Si O Si Si Si O O O O O Si Si Si O O O O O O Si Si Si O O O Si O O O O Si O O O O Si O O O O Si Si O O Si Si O O Si O O O O O Si Si Si Si O O O Si O O O Si O O Hf O O Hf Hf Hf O O O Hf O O O O Hf O O O Hf O O Hf O O O O Hf O Hf O O Hf O O O O O O Hf Hf Hf O Hf Hf O O O Hf Hf O Hf O O O Hf O Hf O O O O O O O O Hf Hf O O Hf U U O U O O O O O O O O O U O O", "tags": "0100011001001011101011011001110111101000011011110111000011000001101010102222111211211221221221212221112212222111221111111222111212112121212222111111111111111111", "positions_angstrom": [[2.609, 7.785, 8.429], [1.376, 3.943, 13.054], [5.663, 5.964, 8.646], [4.306, 8.141, 6.481], [8.296, 1.01, 6.318], [3.136, -0.282, 14.801], [6.165, 9.968, 12.047], [8.242, 5.737, 7.641], [5.286, 4.387, 8.58], [7.628, 7.219, 11.553], [10.488, 8.053, 6.595], [6.395, 3.799, 7.57], [1.756, 0.708, 12.488], [2.153, 3.563, 5.861], [5.236, 3.736, 10.052], [10.112, -0.034, 11.034], [4.059, 0.341, 18.879], [8.825, 5.439, 6.155], [1.292, 8.281, 9.188], [3.838, 4.085, 7.918], [4.177, 1.389, 9.698], [9.616, 1.176, 16.06], [0.274, 1.742, 6.151], [7.022, 1.097, 16.467], [4.696, 10.249, 12.604], [6.728, 1.001, 6.648], [0.624, 3.317, 6.395], [5.454, 7.728, 17.769], [7.616, 6.846, 9.985], [0.784, 1.958, 9.935], [6.477, 1.127, 8.276], [5.438, 0.458, 9.306], [2.932, 4.22, 15.249], [6.341, 0.081, 10.574], [4.811, 7.215, 13.724], [6.797, 8.0, 7.665], [1.099, 3.468, 9.511], [1.538, 8.068, 6.077], [9.853, 0.628, 8.345], [2.889, 5.972, 6.406], [6.051, 10.086, 6.224], [0.347, -0.11, 12.492], [2.633, 3.579, 10.012], [4.785, 4.361, 5.501], [2.936, 1.499, 19.129], [1.074, 7.577, 10.613], [2.93, 3.34, 16.582], [0.273, 0.484, 9.647], [9.567, 6.902, 5.857], [9.12, 7.792, 11.759], [10.692, 7.601, 11.961], [10.721, 4.524, 12.114], [9.976, 4.324, 5.825], [4.895, 9.647, 8.545], [7.15, 6.618, 8.458], [6.222, 2.207, 5.664], [0.67, 8.838, 12.869], [1.424, 9.892, 9.308], [7.487, 4.775, 5.392], [0.604, 3.731, 7.949], [3.409, 4.463, 6.384], [5.507, 8.925, 7.227], [6.265, 3.812, 5.95], [3.964, 2.799, 10.486], [3.99, 2.539, 12.078], [0.049, 7.833, 8.247], [0.317, 4.498, 10.49], [2.859, 7.511, 6.845], [0.41, 6.145, 12.676], [9.984, 9.557, 6.246], [9.851, 0.49, 13.606], [9.77, 0.587, 6.738], [9.664, 3.116, 21.685], [2.671, 8.367, 21.692], [7.914, 9.78, 22.17], [4.414, 0.721, 23.699], [10.883, 5.61, 16.059], [2.808, 8.504, 15.941], [2.666, 8.256, 19.415], [6.166, 1.868, 23.273], [10.789, 1.852, 18.703], [8.089, 9.518, 20.051], [4.419, 8.412, 23.65], [0.756, 5.846, 18.085], [4.37, 7.288, 18.874], [2.667, 5.645, 21.882], [7.917, 5.971, 23.694], [5.508, 1.148, 18.872], [7.915, 4.53, 22.169], [2.666, 3.117, 21.688], [8.327, 3.966, 15.827], [6.169, 3.114, 21.686], [4.415, 9.78, 22.174], [7.382, 2.467, 14.205], [9.665, 8.365, 21.688], [8.238, 5.503, 17.103], [0.917, 5.971, 23.697], [6.164, 0.393, 21.885], [7.916, 0.722, 23.695], [7.96, 1.878, 19.309], [1.561, 5.439, 14.543], [8.148, 6.362, 15.129], [9.665, 1.868, 23.27], [4.417, 3.162, 23.644], [6.754, 4.018, 17.75], [2.668, 7.116, 23.274], [2.666, 0.394, 21.884], [0.915, 0.722, 23.697], [4.418, 5.969, 23.695], [4.089, 9.762, 20.078], [7.272, 0.16, 13.02], [4.466, 4.085, 19.981], [0.916, 9.782, 22.173], [4.416, 4.53, 22.168], [9.49, 3.222, 19.611], [6.145, 9.146, 18.078], [6.183, 3.1, 15.959], [7.908, 4.47, 13.943], [9.377, 9.894, 17.957], [4.435, 3.037, 17.065], [9.443, 6.975, 18.141], [6.167, 7.117, 23.27], [2.666, 1.868, 23.272], [0.915, 8.413, 23.648], [6.264, 3.156, 19.473], [3.22, 9.884, 17.795], [1.004, 7.04, 19.768], [9.666, 0.392, 21.882], [2.685, 3.347, 19.611], [6.164, 8.365, 21.686], [7.432, 0.066, 18.466], [7.843, 4.329, 20.092], [6.167, 5.642, 21.88], [0.891, 4.241, 20.041], [7.913, 8.413, 23.645], [0.976, 9.661, 16.191], [7.916, 3.164, 23.646], [7.294, 6.079, 12.647], [0.913, 3.164, 23.644], [0.916, 4.532, 22.17], [9.666, 7.117, 23.273], [9.667, 5.644, 21.883], [0.965, 9.624, 19.676], [9.796, 8.461, 19.498], [8.172, 0.58, 14.792], [6.348, 7.208, 14.673], [2.329, 7.215, 14.61], [3.459, 1.203, 13.592], [7.279, 8.972, 15.017], [9.691, 4.443, 18.108], [6.015, 4.782, 14.799], [4.849, 1.9, 14.687], [6.6, 6.679, 17.292], [2.013, 7.476, 17.527], [4.712, 7.92, 16.291], [6.58, 8.391, 11.979], [2.032, 1.972, 16.385], [0.718, 0.528, 17.415], [9.275, 4.055, 12.577], [2.248, 4.251, 17.809]]}, "run_times": ["melt and quench of 2 cells with the learned potential PET-MAD, 64 runs (160 atoms): 1,976 to 4,891 s each on 4 vCPUs (AMD EPYC, Intel Xeon).", "r²SCAN relaxation, 128 runs (160 atoms): 357 to 4,882 s each on 16 vCPUs (AMD EPYC, Intel Xeon).", "HSE06 single point, 4 runs (160 atoms): 571 to 777 s each on 16 vCPUs (AMD EPYC)."]}